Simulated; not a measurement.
{"formula": "ZrO2", "space_group": "Fm-3m", "property": "the optical frequencies, with the atoms that move in each", "method": {"name": "lattice dynamics at Γ, starting from the crystal as relaxed in PBE", "program": "our DFT code", "run_in": "PBE", "as_run": ["Our DFT code calculated the vibrations at Γ by perturbation theory in PBE, for the relaxed crystal."], "in_general": "The harmonic frequencies at the zone centre of the primitive cell are calculated in the ground state's own method and magnetic order, for a metal or an insulator. They leave out the longitudinal shift, anharmonicity and the rest of the zone, so they can't show that a crystal is stable. Against 15 or more crystals' measurements, r²SCAN's and HSE06's highest frequency was typically 2 or 3% off, more if soft. Our DFT code gives the force constants, or VASP the forces on displaced atoms, from which our own scripts take them. The scripts impose the crystal's symmetry and the acoustic sum rule, and find the modes.", "caveats": ["Pure ZrO₂ is cubic only when very hot. Cubic crystals measured at room temperature usually hold Y or Ca, with O vacancies. This is the pure oxide."]}, "notes": ["Our DFT code calculated the vibrations at Γ by perturbation theory in PBE, for the relaxed crystal."], "values": {"lowest_optical_vibration_at_Γ_in_cm⁻¹": 218, "highest_vibration_at_Γ_without_the_longitudinal_shift_in_cm⁻¹": 549}, "structure": {"cell": {"a": 5.116}, "sites": [["Zr", "4a", 0, 0, 0], ["O", "8c", 0.25, 0.25, 0.25]], "relaxed_in": "PBE", "starting_structure": "a measured one from the Crystallography Open Database"}, "notes_on_the_results": {"notes": ["Optical vibrations at Γ in cm⁻¹, each with the element that has the largest share of its kinetic energy: 218 (×3, 74% O), 549 (×3, 100% O). In a polar crystal these are the transverse frequencies.", "Each element's frequency in cm⁻¹, if one of its atoms moved in every primitive cell, all in step, with the other atoms held, as a root mean square over sites and directions: Zr 111 and O 410. That leaves out the forces between an atom and its own copies, the nearest 3.6 Å away, so an atom that moved alone could be far faster. The root mean square of all the frequencies at Γ, with the three acoustic ones as zero, is 341 cm⁻¹."]}, "run_times": {"this_calculation": ["Our DFT code, PBE DFPT Γ-point phonons with their ground state (3 atoms, 7×7×7 k-mesh): 2 s on 4 vCPUs (Intel Xeon)."]}}